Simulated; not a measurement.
{"formula": "BaCu3Te3", "space_group": "P6_3/m", "property": "electric field gradients and quadrupole couplings", "method": {"name": "r²SCAN+rVV10", "program": "dft", "known_error": "In our tests on 74 crystals, 83 quadrupole couplings of various elements lay typically 10% from the measured ones, and within 25% four times in five, though small ones can be far off."}, "notes": ["The gradients are for atoms at rest. Vzz is the tensor's principal value of largest size. A coupling is the size of eQVzz/h, for the isotope's tabulated quadrupole moment Q (Stone, IAEA, INDC(NDS)-0833, 2021).", "Spin–orbit coupling is left out, which can move the gradients at and beside Te. In our tests it moved some heavy elements' by next to nothing, and Bi's in Bi₂Se₃ by over half."], "caution": "Some of these results are doubtful; see the notes after them.", "structure": {"cell": {"a": 9.962, "c": 4.497}, "sites": [["Ba", "2c", "1/3", "2/3", 0.25], ["Cu", "6h", 0.4191, 0.0558, 0.25], ["Te", "6h", 0.3834, 0.2986, 0.25]], "relaxed_in": "r²SCAN+rVV10", "starting_structure": "a calculated one from the Alexandria database"}, "values": {"sites": {"Ba": {"Vzz_1e21_V_per_m2": -3.85, "asymmetry": 0.0, "isotope": "137Ba", "quadrupole_coupling_size_MHz": 22.0, "highest_NQR_line_MHz": 11.0}, "Cu": {"Vzz_1e21_V_per_m2": 0.6, "asymmetry": 0.89, "Vzz_axis": "at right angles to c", "isotope": "63Cu", "quadrupole_coupling_size_MHz": 3.19, "highest_NQR_line_MHz": 1.79}, "Te": {"Vzz_1e21_V_per_m2": 13.6, "asymmetry": 0.71}}}, "ground_state": {"method": "r²SCAN+rVV10", "program": "dft", "energy_above_hull_meV_per_atom": 72, "magnetic_order": "none"}, "notes_on_the_results": {"notes": ["At Cu, a coarser mesh of k-points changes the gradient by 5%.", "By Löwdin's projections, Cu's d orbitals hold 9.78 electrons, and dxy + dx²−y² − (dxz + dyz)/2 − dz² is 0.00, with z along the axis of Vzz. These counts move charge from anions to cations, so they compare only between sites with like neighbours, and to about 0.03 electron. A positive imbalance makes Vzz more positive, but uneven p orbitals, which aren't counted, often outweigh it.", "At Ba and Te, a coarser mesh of k-points may change the gradient by up to a quarter, or by 0.04 × 10²¹ V/m² where it is small.", "Where the asymmetry is near 1, Vzz's sign and axis say little."]}, "run_times": {"this_property": ["r²SCAN+rVV10 single point with electric field gradients, 2 runs (14 atoms): 12 s (275 k-points) and 22 s (686 k-points) on 16 vCPUs (AMD EPYC).", "r²SCAN+rVV10 single point (14 atoms, 275 k-points): 15 s on 16 vCPUs (AMD EPYC).", "Together these used 13 vCPU-minutes."]}}